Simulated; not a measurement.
{"formula": "Gd2SnS5", "space_group": "Pbam", "property": "Mössbauer parameters", "of": {"nucleus": "155Gd"}, "method": {"name": "r²SCAN", "program": "dft", "known_error": "In our tests its isomer shifts missed 17 measured ones by 0.02 mm/s on average, of a range of 0.7."}, "notes": ["The parameters are for atoms at rest. Velocities are for the γ ray of 86.5 keV. The coupling is eQVzz, for the ground level's tabulated quadrupole moment Q of +1270 mb (Stone, IAEA, INDC(NDS)-0833, 2021).", "The isomer shift is against a source in SmPd₃, from the density at the nucleus by a straight line that is fitted to the measured shifts of 17 sites. Thirteen of those sites are in closely related silicides, and none is in an oxide. In our tests on three metals, Vzz was 0.4 to 1.6 times the measured one.", "Spin–orbit coupling is left out, which can move the gradients at and beside Gd and Sn. In our tests it moved some heavy elements' by next to nothing, and Bi's in Bi₂Se₃ by over half.", "The gradients are those of the magnetic state, whose order, uneven filling of the orbitals or slight distortion can give a site a gradient or an asymmetry that the structure's symmetry forbids.", "The remaining notes are on the crystal's structure and ground state.", "r²SCAN can choose the wrong magnetic order, or give one to a crystal that really has none."], "caution": "The crystal's structure or ground state is in some doubt; see the notes after the results.", "values": {"sites": {"Gd": {"isomer_shift_mm_per_s": 0.6, "quadrupole_coupling_mm_per_s": 4.42, "Vzz_1e21_V_per_m2": 10.0, "asymmetry": 0.71, "Vzz_axis": "at 81° to its shortest bond (to S)"}}}, "structure": {"cell": {"a": 7.794, "b": 11.368, "c": 3.836}, "sites": [["Gd", "4g", 0.0311, 0.327, 0], ["Sn", "2b", 0, 0, 0.5], ["S", "2d", 0, 0.5, 0.5], ["S", "4g", 0.1701, 0.0939, 0], ["S", "4h", 0.1737, 0.8058, 0.5]], "relaxed_in": "r²SCAN", "starting_structure": "a measured one from the Crystallography Open Database"}, "ground_state": {"method": "r²SCAN", "program": "dft", "energy_above_hull_meV_per_atom": 2, "magnetic_order": "antiferromagnetic"}, "notes_on_the_results": {"notes": ["No hyperfine field is given, since in our tests at Eu and Gd its contact part was 3 to 8 times the whole measured field.", "The remaining notes are on the crystal's structure and ground state.", "In r²SCAN, a gap as narrow as this crystal's is often half the real one, or less."]}, "run_times": {"this_property": ["r²SCAN single point with electric field gradients (16 atoms, 120 k-points, spin-polarised): 54 s on 16 vCPUs (AMD EPYC)."]}}